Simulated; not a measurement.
{"formula": "WMn5", "space_group": "F-43m", "property": "Bader charges", "method": {"name": "r²SCAN, with Bader's analysis of the density", "program": "our DFT code", "known_error": "In our tests on over 100 crystals, our DFT code's and VASP's mean charges of an element differed by 0.01 e in the median, and by about 0.3 e at most, in perchlorates, where our DFT code's match a calculation with all the electrons."}, "notes": ["Sites are numbered by element in the order of the structure's list, and are given only where an element's atoms differ by 0.05 e or more.", "A Bader charge is not an oxidation state: in a salt it's usually smaller, and in an alloy it also counts how the atoms share the space.", "Our own script averages the atoms' charges, and gives any maximum of the density on a bond between two like atoms of a non-metal or metalloid to those atoms.", "Electrons between the atoms, as in an electride, count as an atom's unless the density has a maximum there.", "The values leave out spin–orbit coupling.", "The remaining notes are on the crystal's structure and ground state.", "r²SCAN can give a metal moments that are too large, or that the real one lacks, and can choose the wrong order.", "r²SCAN's large moments on Mn made several metals' volumes over 5% too large in our tests."], "caution": "The crystal's structure or ground state is in some doubt; see the notes after the results.", "values": {"mean_charges_e": {"W": -0.02, "Mn": 0.0}, "charges_of_unlike_sites_e": {"Mn1": 0.48, "Mn2": -0.11}, "mean_basin_volumes_Å3": {"W": 17.9, "Mn": 11.8}}, "structure": {"cell": {"a": 6.747}, "sites": [["W", "4a", 0, 0, 0], ["Mn", "4c", 0.25, 0.25, 0.25], ["Mn", "16e", 0.6234, 0.6234, 0.6234]], "relaxed_in": "r²SCAN", "starting_structure": "a calculated one from the Alexandria database"}, "ground_state": {"method": "r²SCAN", "program": "our DFT code", "energy_above_hull_meV_per_atom": 147, "magnetic_order": "antiferromagnetic"}, "notes_on_the_results": {"notes": ["The remaining notes are on the crystal's structure and ground state.", "In its magnetic order, a distortion strains the crystal by up to 1.3% and shifts atoms by up to 0.04 Å, which is averaged out in the structure that is given."]}, "run_times": {"this_property": ["Our DFT code, r²SCAN single point with Bader charges (12 atoms, 576 k-points, spin-polarised): 41 s on 16 vCPUs (AMD EPYC)."]}}